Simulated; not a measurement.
{"formula": "VCu3Zn2", "space_group": "P4/mmm", "property": "magnetic ground state among collinear orders", "method": {"name": "r²SCAN", "program": "dft", "known_error": "On metals of V to Ni other than oxides and halides in our tests, it told rightly whether a magnet has a net moment or is an antiferromagnet in 82 of 96, made strong magnets' net moments 14% too large on average, and gave moments to 13 of 22 that have no magnetic order. Its competing phases and elements may have used any of our builds. Put on one zero, their energies agreed within 0.13 meV per atom in nine of ten, but about one magnetic run in fifty ended in another state."}, "notes": ["The moments are spins alone, and a site's is that within a sphere whose radius is about 0.4 of its atom's shortest bond.", "Plain r²SCAN's moments in the antiferromagnetic metals that we tested were about right where the measured ones are large, but 1 to 2 μB too high where those are about 2 μB or less. Plain r²SCAN also gives moments, small or large, to many metals that have no magnetic order."], "caution": "Some of these results are doubtful; see the notes after them.", "structure": {"cell": {"a": 2.608, "c": 11.072}, "sites": [["V", "1a", 0, 0, 0], ["Cu", "1d", 0.5, 0.5, 0.5], ["Cu", "2h", 0.5, 0.5, 0.1731], ["Zn", "2g", 0, 0, 0.3355]], "relaxed_in": "r²SCAN", "starting_structure": "a calculated one from the Alexandria database"}, "values": {"magnetic_order": "antiferromagnetic", "kind_of_order_is_decided_in_this_method": true, "net_moment_μB_per_formula_unit": 0.0, "site_moments_μB": {"V": [1.4, -1.4]}, "list_of_orders": [{"order": "the ground state's order (spins opposed in all of the V–V pairs at 2.60 Å and none at 11.00 Å)", "energy_meV_per_magnetic_atom": -107}, {"order": "spins opposed in all of the V–V pairs at 2.60 Å and all at 11.00 Å", "energy_meV_per_magnetic_atom": -100}, {"order": "spins opposed in all of the V–V pairs at 2.60 Å and half at 11.00 Å", "energy_meV_per_magnetic_atom": -99}, {"order": "spins opposed in half of the V–V pairs at 2.60 Å and all at 11.00 Å", "energy_meV_per_magnetic_atom": -78}, {"order": "no moments", "energy_meV_per_magnetic_atom": 0}]}, "ground_state": {"method": "r²SCAN", "program": "dft", "energy_above_hull_meV_per_atom": 43}, "notes_on_the_results": {"notes": ["By their coarse meshes of k-points, the list's energies can be several meV off.", "Spins are opposed in all of the V–V pairs at 2.61 Å and in none at 3.69 Å. The spins form alternating (110) layers, 1.8 Å apart. Only some starts reach its moments, and DFT often gives such a metal moments that the real one lacks, so this one's may not be real.", "This is the lowest state found from ten collinear starts. The list's distances and energies, per V, are from rougher runs with fewer k-points, on the structure relaxed from parallel spins. With the two compared states relaxed and with the full k-points, this state lies 109 meV per V below the state without moments. The list leaves out further states, from −54 up."]}}